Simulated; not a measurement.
{"formula": "EuSe2O5", "space_group": "P-1", "property": "relaxed structure and formation energy", "method": {"name": "r²SCAN", "program": "dft", "known_error": "On oxides and halides in our tests, it missed measured formation enthalpies by 0.07 eV per atom and volumes by 1% on average. Its competing phases and elements may have used any of our builds. Put on one zero, their energies agreed within 0.13 meV per atom in nine of ten, but about one magnetic run in fifty ended in another state."}, "notes": ["The hull is built from a list of measured and predicted phases of these elements, in the same method. Most of those were relaxed by a learned potential and then loosely by DFT, which in a few left the potential's cell as it was.", "The states at the Fermi level are averaged over about 0.1 eV.", "A label such as Eu1 counts that element's sites, in the structure's order.", "r²SCAN can make the volume of a compound of divalent Eu 5% too small. It also binds trivalent Eu too weakly, by about 0.6 eV for each Eu atom beyond its usual error, in our test against measurement.", "r²SCAN can choose the wrong magnetic order in a metal."], "caution": "Some of these results are doubtful; see the notes after them.", "values": {"formation_energy_eV_per_atom": -1.592, "energy_above_hull_meV_per_atom": 27, "cohesive_energy_eV_per_atom": 4.27, "band_gap_eV": 0.0, "states_at_fermi_level_per_eV_per_atom": 0.69, "unenhanced_sommerfeld_coefficient_mJ_per_K2_per_mol_of_atoms": 1.64, "density_g_per_cm3": 5.28, "volume_Å3_per_atom": 15.34, "magnetic_order": "antiferromagnetic", "kind_of_order_is_decided_in_this_method": true, "net_moment_μB_per_formula_unit": 0.0, "dimensions_of_bonding": 3, "is_polar": false, "nearest_neighbours_Å": {"Se–O": 1.66, "Eu–O": 2.38}, "neighbours": {"Eu1": "8 O at 2.41 to 2.64 Å", "Eu2": "9 O at 2.38 to 2.73 Å", "Se1, Se2 and Se3": "3 O at 1.66 to 1.84 Å [SeO₃ trigonal pyramid]", "Se4": "2 O at 1.68 and 1.71 Å (100° apart)", "O1, O2, O4 and O10": "1 Se at 1.67 to 1.72 Å and 2 Eu at 2.41 to 2.64 Å", "O3": "2 Se at 1.83 and 1.84 Å (124° apart)", "O5, O6 and O8": "1 Se at 1.66 to 1.69 Å and 1 Eu at 2.38 to 2.53 Å", "O7 and O9": "1 Se at 1.71 to 1.74 Å and 3 Eu at 2.45 to 2.73 Å"}, "shortest_distances_of_other_pairs_Å": {"Eu–Eu": 3.59}, "lowest_mixture_of_other_formulas": [{"formula": "Eu2(SeO3)3", "space_group": "P-1", "share_of_atoms": 0.875, "formation_energy_eV_per_atom": -1.774, "structure_is_by_analogy": true}, {"formula": "SeO2", "space_group": "P4_2/mbc", "share_of_atoms": 0.094, "formation_energy_eV_per_atom": -0.705, "structure_is_from": "the Materials Project"}, {"formula": "Se", "share_of_atoms": 0.031}], "energy_above_that_mixture_meV_per_atom": 27}, "structure": {"cell": {"a": 6.873, "b": 6.922, "c": 10.825, "alpha": 82.51, "beta": 78.4, "gamma": 77.76}, "sites": [["Eu", "2i", 0.1785, 0.0983, 0.2689], ["Eu", "2i", 0.3025, 0.1475, 0.6029], ["Se", "2i", 0.0908, 0.6588, 0.1145], ["Se", "2i", 0.2115, 0.6481, 0.4624], ["Se", "2i", 0.3733, 0.2242, 0.9332], ["Se", "2i", 0.398, 0.6884, 0.7518], ["O", "2i", 0.0327, 0.2463, 0.4763], ["O", "2i", 0.032, 0.7915, 0.2404], ["O", "2i", 0.1564, 0.4033, 0.8875], ["O", "2i", 0.1777, 0.8432, 0.7374], ["O", "2i", 0.1962, 0.4334, 0.168], ["O", "2i", 0.26, 0.0617, 0.0339], ["O", "2i", 0.3187, 0.8566, 0.4513], ["O", "2i", 0.2868, 0.4973, 0.5864], ["O", "2i", 0.4389, 0.1961, 0.3591], ["O", "2i", 0.4569, 0.1176, 0.7973]], "relaxed_in": "r²SCAN", "before_relaxation": {"source": "a guess, made by putting other elements into another crystal's structure, and relaxing or resizing it with learned potentials", "space_group": "P-1", "cell": {"a": 6.895, "b": 6.977, "c": 10.924, "alpha": 84.85, "beta": 81.01, "gamma": 79.73}, "sites": [["Eu", "2i", 0.1888, 0.106, 0.2615], ["Eu", "2i", 0.3053, 0.1392, 0.6049], ["Se", "2i", 0.09, 0.6578, 0.1264], ["Se", "2i", 0.2009, 0.6603, 0.4553], ["Se", "2i", 0.3707, 0.2259, 0.9328], ["Se", "2i", 0.3791, 0.665, 0.7129], ["O", "2i", 0.0317, 0.2643, 0.4755], ["O", "2i", 0.0441, 0.7936, 0.2536], ["O", "2i", 0.1627, 0.3999, 0.8752], ["O", "2i", 0.1778, 0.8413, 0.7219], ["O", "2i", 0.1884, 0.4409, 0.1852], ["O", "2i", 0.2505, 0.0708, 0.0282], ["O", "2i", 0.3035, 0.8674, 0.4413], ["O", "2i", 0.3196, 0.5248, 0.5938], ["O", "2i", 0.4506, 0.2069, 0.3717], ["O", "2i", 0.4561, 0.1107, 0.8007]]}}, "notes_on_the_results": {"notes": ["DFT reaches this structure both by itself and after a learned potential has taken the relaxation's first steps. No distortion of lower symmetry was looked for, except any that an order of spins or orbitals brings, so the crystal may be unstable against one.", "Its formula gives only the ratio of its atoms. Judged by their distances, some form Se2O5, SeO3 and SeO2 groups.", "The crystal's relaxation moved far from the starting structure.", "Through its 8 O, Eu1 shares faces with 2 Eu, an edge with 1 Eu, and corners with 8 Se. Through its 9 O, Eu2 shares faces with 3 Eu, edges with 1 Eu and 1 Se, and corners with 7 Se. Through their 3 O, Se1 and Se3 each share corners with 3 Eu and 1 Se (Se–O–Se 124°). Through its 3 O, Se2 shares corners with 6 Eu. Through its 2 O, Se4 shares an edge with 1 Eu, and corners with 3 Eu.", "The formation energy is relative to distorted bcc Eu (antiferromagnetic in r²SCAN), trigonal Se and O₂ molecules.", "Another structure of this formula, one built by analogy with a form of BaSe₂O₅, in space group P2_1/c, lies 67 meV per atom above the crystal.", "Its Eu has a moment of about 6 μB, which marks it as trivalent, or nearly so. The real trivalent ion has no moment in its ground state, since its orbital moment, which is left out here, cancels its spin. r²SCAN also puts its one empty majority-spin 4f level at or just above the Fermi level, which closes any real gap or makes it far too narrow.", "Any gap is under 0.05 eV. Its Fermi level lies less than 0.1 eV above a gap of about 0.4 eV, with 4 electrons between them for every 64 atoms, and less than 0.1 eV below a gap of about 0.6 eV, with 4 holes between them for every 64 atoms. r²SCAN puts europium's filled 4f states too high, which often closes a gap. In that functional the crystal's electrons nearly fill whole bands, so the real one may well be a semiconductor."]}, "run_times": {"relaxation_and_ground_state": ["The learned potential PET-OMat, first guess at the structure, which DFT may not use (32 atoms): 9 s on 4 vCPUs (Intel Xeon).", "r²SCAN single point, 43 runs (spin-polarised): from 12 s (32 atoms, 24 k-points) to 14 min (64 atoms, 120 k-points) on 16 vCPUs, summing to 52 min.", "r²SCAN relaxation, 5 runs (spin-polarised): from 2.2 min (32 atoms, 32 k-points, 18 steps) to 13 min (64 atoms, 48 k-points, 8 steps) on 16 vCPUs, summing to 26 min.", "r²SCAN single point with band energies (64 atoms, 120 k-points, bands at 169 k-points, spin-polarised): 7.7 min on 16 vCPUs (Intel Xeon).", "Together these used 23 vCPU-hours."]}}